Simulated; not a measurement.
{"formula": "Ba3BiRu2O9", "space_group": "P-3m1", "property": "electric field gradients and quadrupole couplings", "method": {"name": "r²SCAN", "program": "dft", "known_error": "In our tests on 74 crystals, none a known magnet or with a U, 83 quadrupole couplings lay typically 10% from the measured ones, but small ones can be far off, and in four salts with nearly degenerate d orbitals Fe's Mössbauer splittings were mostly 1.6 to 3 times too large."}, "notes": ["The gradients are for atoms at rest. Vzz is the tensor's principal value of largest size. A coupling is the size of eQVzz/h, for the isotope's tabulated quadrupole moment Q (Stone, IAEA, INDC(NDS)-0833, 2021, and for Bi arXiv:2503.19488). A site's number counts its element's sites in the structure's order. The gradients are calculated with harder PAW data than usual, which can change the gradients at elements other than Bi by about a tenth.", "Spin–orbit coupling is left out, which can move the gradients at and beside Bi. In our tests it moved some heavy elements' by next to nothing, and Bi's in Bi₂Se₃ by over half.", "The gradients are those of the magnetic state, whose order, uneven filling of the orbitals or slight distortion can give a site a gradient or an asymmetry that the structure's symmetry forbids. Where it makes a site's atoms differ, the largest is given. An NQR line leaves out the hyperfine field of that order, which would split it.", "The remaining notes are on the crystal's structure and ground state.", "Without a U, r²SCAN can turn an insulating oxide or halide with moments into a metal.", "The magnetic orders were compared without spin–orbit coupling, which is strong on Ru, and can change which is lowest.", "r²SCAN can give a metal moments that are too large, or that the real one lacks, and can choose the wrong order."], "caution": "Some of these results are doubtful; see the notes after them.", "values": {"sites": {"Ba1": {"Vzz_1e21_V_per_m2": 0.98, "asymmetry": 0.0, "isotope": "137Ba", "quadrupole_coupling_size_MHz": 5.57, "highest_NQR_line_MHz": 2.79}, "Ba2": {"Vzz_1e21_V_per_m2": 0.98, "asymmetry": 0.0, "isotope": "137Ba", "quadrupole_coupling_size_MHz": 5.61, "highest_NQR_line_MHz": 2.81}, "Bi": {"Vzz_1e21_V_per_m2": -1.28, "asymmetry": 0.0, "Vzz_axis": "along c", "isotope": "209Bi", "quadrupole_coupling_size_MHz": 13.0, "highest_NQR_line_MHz": 2.17}, "Ru": {"Vzz_1e21_V_per_m2": null}, "O1": {"Vzz_1e21_V_per_m2": 8.7, "asymmetry": 0.04, "isotope": "17O", "quadrupole_coupling_size_MHz": 5.38, "highest_NQR_line_MHz": 1.61}, "O2": {"Vzz_1e21_V_per_m2": 9.58, "asymmetry": 0.02, "isotope": "17O", "quadrupole_coupling_size_MHz": 5.93, "highest_NQR_line_MHz": 1.78}}}, "structure": {"cell": {"a": 5.866, "c": 7.266}, "sites": [["Ba", "1a", 0, 0, 0], ["Ba", "2d", "1/3", "2/3", 0.3222], ["Bi", "1b", 0, 0, 0.5], ["Ru", "2d", "1/3", "2/3", 0.844], ["O", "3e", 0.5, 0, 0], ["O", "6i", 0.1783, 0.8217, 0.6871]], "relaxed_in": "r²SCAN", "starting_structure": "a calculated one from the Alexandria database"}, "ground_state": {"method": "r²SCAN", "program": "dft", "energy_above_hull_meV_per_atom": 16, "magnetic_order": "antiferromagnetic"}, "notes_on_the_results": {"notes": ["In 10²¹ V/m², Vzz comes out as −0.55 (asymmetry 0.00) at Ru. That isn't given as a value, since it changes much with the k-points.", "By Löwdin's projections, Bi's p orbital along the axis of Vzz holds 0.52 electrons, and the two across it 0.53 each on average. These counts move charge from anions to cations, so they compare only between sites with like neighbours, and to about 0.03 electron. In our tests an imbalance of under 0.2 electron followed the gradient poorly.", "At Ba1, Ba2, O1 and O2, a coarser mesh of k-points may change the gradient by up to a quarter, or by 0.04 × 10²¹ V/m² where it is small.", "The remaining notes are on the crystal's structure and ground state.", "Another structure of this formula, a measured one (COD 4030510) in space group C2/c, lies 10 meV per atom below the crystal.", "The ground state's Fermi level lies about 0.3 eV above a gap of about 0.3 eV, with 2 electrons between them for every 30 atoms."]}, "run_times": {"this_property": ["r²SCAN single point with electric field gradients, 2 runs (30 atoms, spin-polarised, 800 eV cutoff): 53 s (144 k-points) and 84 s (243 k-points) on 16 vCPUs (Intel Xeon).", "r²SCAN single point (30 atoms, 288 k-points, spin-polarised): 65 s on 16 vCPUs (Intel Xeon).", "Together these used 54 vCPU-minutes."]}}